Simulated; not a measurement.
{"formula": "La2Si2O7", "space_group": "P-1", "property": "point defect", "of": {"defect": "interstitial H"}, "method": {"name": "HSE06 supercell at one k-point, with the atoms relaxed from where r²SCAN left them after a search in PBEsol, and corrected for its size, with r²SCAN's changes of energy in a larger supercell of 176 atoms", "program": "VASP 6.6.1, with our DFT code for the band gap and the permittivities, and pydefect 0.10.1 for the correction", "known_error": "Hydrogen's levels were 0.09 eV from measured ones on average in eight semiconductors, though in wide gaps it came out deep where a shallow state is also seen; those tests had no larger supercell and no relaxation in the hybrid."}, "notes": ["Charges from +1 to −1 were calculated, in a supercell of 88 atoms whose images lie 9.6 Å apart. There, at one mean-value k-point, away from Γ, VASP relaxed 43 defect structures with PBEsol, and then, with r²SCAN, the best at each charge that the defect held. A relaxation stops, often at its first step in the second functional, once it is predicted to gain under 4 meV more in the first or 8 meV in the second, and that gain is counted. One that runs out of steps may have up to 50 meV left. The size correction (after Kumagai and Oba) uses a static permittivity of 12.8 to 15.3 by axis.", "Only its likeliest places were calculated, so a lower one may have been missed. Only the nearest neighbours are listed, so longer bonds may be left out.", "The remaining notes are on the crystal's structure and ground state.", "The gap in r²SCAN is typically 20 to 30% too narrow, by our tests."], "caution": "Some of these results are doubtful; see the notes after them.", "structure": {"cell": {"a": 6.82, "b": 6.875, "c": 12.517, "alpha": 82.84, "beta": 88.3, "gamma": 88.88}, "sites": [["La", "2i", 0.0809, 0.3337, 0.1558], ["La", "2i", 0.2377, 0.7152, 0.3517], ["La", "2i", 0.3226, 0.2631, 0.8615], ["La", "2i", 0.3692, 0.8671, 0.6394], ["Si", "2i", 0.1625, 0.8141, 0.0885], ["Si", "2i", 0.1634, 0.1942, 0.4118], ["Si", "2i", 0.2268, 0.3956, 0.6068], ["Si", "2i", 0.4302, 0.7844, 0.8962], ["O", "2i", 0.0037, 0.3266, 0.9517], ["O", "2i", 0.0182, 0.8663, 0.6546], ["O", "2i", 0.0608, 0.9817, 0.1499], ["O", "2i", 0.0766, 0.4155, 0.7086], ["O", "2i", 0.0926, 0.2832, 0.5242], ["O", "2i", 0.2937, 0.6384, 0.8385], ["O", "2i", 0.2974, 0.3521, 0.3363], ["O", "2i", 0.2995, 0.9035, 0.9827], ["O", "2i", 0.3035, 0.5971, 0.5423], ["O", "2i", 0.3085, 0.67, 0.1655], ["O", "2i", 0.3072, 0.0053, 0.447], ["O", "2i", 0.3804, 0.3151, 0.045], ["O", "2i", 0.4026, 0.2505, 0.6531], ["O", "2i", 0.4886, 0.9621, 0.8039]], "relaxed_in": "r²SCAN", "starting_structure": "a measured one from the Crystallography Open Database"}, "values": {"host_band_gap_eV": 6.88, "stable_charges": [1, -1], "transition_levels": [{"charges": "+1/-1", "above_valence_band_eV": 4.33, "below_conduction_band_eV": 2.55}]}, "ground_state": {"method": "r²SCAN", "program": "our DFT code", "energy_above_hull_meV_per_atom": 0, "magnetic_order": "none"}, "notes_on_the_results": {"notes": ["VASP then relaxed the perfect cell and three of the defect's structures in HSE06, on the same lattice. The perfect cell's atoms moved by up to 0.05 Å, which gained 0.05 eV, and the defect's structures were given the same moves beforehand. The valence-band top is the perfect cell's highest level, moved by r²SCAN's step from its k-point to the true top. The gap of 6.88 eV is HSE06's by our DFT code on r²SCAN's structure, plus the 0.04 eV by which relaxing widened it at the cell's k-point.", "With r²SCAN, VASP also relaxed the states that are stable or nearly so in a larger supercell, of 176 atoms whose images lie 13.8 Å apart, and corrected them likewise. That changed their energies by −0.02 eV at +1, −0.01 eV at 0 and −0.01 eV at −1. HSE06 wasn't run in that cell, and its energies at those charges are given the same changes.", "As the Fermi level rises through the gap, the defect's charge goes from +1 to −1. (+1/−1) lies 4.33 eV above the valence-band top and 2.55 eV below the conduction-band bottom. It takes more than one electron at once (negative U), and there the charge 0 lies 1.29 eV higher.", "Counting from the valence-band top, the study from r²SCAN's energies, in HSE06's gap of 6.84 eV on r²SCAN's structure, has (+1/−1) at 4.21 eV.", "At a charge of +1, it has 1 O at 1.01 Å. At a charge of −1, it has 1 Si at 1.77 Å and 2 La at 2.36 to 2.51 Å.", "The defect's own relaxation in HSE06 gained 0.03 eV at +1, 0.02 eV at 0 and 0.01 eV at −1.", "From H₂ gas at 1000 K and 1 bar, whatever else that would form, H⁺ costs −2.64 eV with the Fermi level at the valence-band top.", "Much of the conduction-band bottom lies on La, whose 4f levels r²SCAN misplaces, so the defect's levels are less sure than usual.", "HSE06 often makes so wide a gap too narrow, by a few tenths of an eV or, in the widest, by over 2 eV, so levels may lie further from one edge or both than is given, and one just inside the true gap may be missed."]}, "run_times": {"this_property": ["Our DFT code, r²SCAN single point (44 atoms, 16 k-points): 25 s on 4 vCPUs (Intel Xeon 6975P-C).", "Our DFT code, HSE06 single point with band energies (44 atoms, 12 k-points, bands at 8 k-points): 15 min on 16 vCPUs (AMD EPYC).", "Our DFT code, r²SCAN single point with band energies (44 atoms, 36 k-points, bands at 4 k-points): 16 s on 16 vCPUs (AMD EPYC).", "Our DFT code, r²SCAN DFPT Γ-point phonons, permittivity and Born charges with their ground state (44 atoms, 16 k-points, further k-points of its own for the field's response): 1.8 min on 16 vCPUs (AMD EPYC).", "pydefect, finite-size charge corrections, 46 runs: 2 to 4 s each on 4 vCPUs, summing to 1.7 min.", "Its runs, timed or not, include those on the perfect crystal, and the semilocal search for the defect's structures."]}}